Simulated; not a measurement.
{"formula": "BaZn(CO3)F2", "space_group": "P6_3/m", "property": "electric field gradients and quadrupole couplings", "method": {"name": "r²SCAN", "program": "dft", "known_error": "In our tests on 74 crystals, 83 quadrupole couplings of various elements lay typically 10% from the measured ones, and within 25% four times in five, though small ones can be far off."}, "notes": ["The gradients are for atoms at rest. Vzz is the tensor's principal value of largest size. A coupling is the size of eQVzz/h, for the isotope's tabulated quadrupole moment Q (Stone, IAEA, INDC(NDS)-0833, 2021).", "The remaining notes are on the crystal's structure and ground state.", "The gap in r²SCAN is typically 20 to 30% too narrow, by our tests."], "values": {"sites": {"Ba": {"Vzz_1e21_V_per_m2": 3.72, "asymmetry": 0.0, "isotope": "137Ba", "quadrupole_coupling_size_MHz": 21.2, "highest_NQR_line_MHz": 10.6}, "Zn": {"Vzz_1e21_V_per_m2": -2.49, "asymmetry": 0.0, "Vzz_axis": "along c (towards a neighbouring F)", "isotope": "67Zn", "quadrupole_coupling_size_MHz": 7.34, "highest_NQR_line_MHz": 2.2}, "C": {"Vzz_1e21_V_per_m2": 3.05, "asymmetry": 0.0}, "O": {"Vzz_1e21_V_per_m2": 11.7, "asymmetry": 0.58, "isotope": "17O", "quadrupole_coupling_size_MHz": 7.22, "highest_NQR_line_MHz": 2.05}, "F": {"Vzz_1e21_V_per_m2": 4.79, "asymmetry": 0.0}}}, "structure": {"cell": {"a": 4.852, "c": 9.816}, "sites": [["Ba", "2b", 0, 0, 0], ["Zn", "2c", "1/3", "2/3", 0.25], ["C", "2d", "2/3", "1/3", 0.25], ["O", "6h", 0.3777, 0.1035, 0.25], ["F", "4f", "1/3", "2/3", 0.0457]], "relaxed_in": "r²SCAN", "starting_structure": "a measured one from the Crystallography Open Database"}, "ground_state": {"method": "r²SCAN", "program": "dft", "energy_above_hull_meV_per_atom": 0, "magnetic_order": "none"}, "run_times": {"this_property": ["r²SCAN single point with electric field gradients (16 atoms, 256 k-points): 6 s on 4 vCPUs (AMD EPYC)."]}}